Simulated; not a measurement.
{"formula": "CaRh2Al2", "space_group": "P4/nmm", "property": "orbital make-up of the electronic states", "method": {"name": "r²SCAN, with Löwdin's projections of the states", "program": "our DFT code", "known_error": "In our tests on 61 crystals, our DFT code and VASP agreed within 0.05 eV on a centre and 1 point on a share nine times in ten, but another choice of orbitals often changes a share by 10 to 60% of itself, and typically moves a centre by 0.1 eV, or by 0.3 for an early metal's d and 0.7 for a metal's p."}, "notes": ["Our DFT code projects the states on free atoms' orbitals, made orthogonal by Löwdin's method, and our own script averages over energy, so counts and shares are approximate.", "A shell's centre is the mean energy of the middle 80% of its filled states, over all its element's atoms, and its marks are the means around their 10% and 90% points. Its count includes its share of the bonds, so a formally empty shell has one too.", "Energies are from the Fermi level, and states are counted down to −12 eV, or −17 for Al 3p. A shell may have gaps between its marks, so its centre is a mean and needn't be a level. Weight in a distant band can pull a mark far out, and the centre too.", "Densities of states are of both spins, and are converged to about 5%, except beside narrow peaks and in dips. Those at the Fermi level are averaged over about 0.1 eV, so beside a steep edge they take in its tail.", "The rest of the states lies in shells that aren't named, such as most elements' outer s, or in no orbital, as between the atoms. Most metals' empty p shells aren't projected on, so their neighbours' counts and shares take in part of that weight.", "The empty d shell of Ca is projected on for the shares, and not for the counts.", "The d shell of Ca is wide enough to take in part of the neighbours' states, so its weight at the Fermi level can be too high."], "values": {"filled_shells": {"Rh 4d": {"electrons_per_atom": 8.7, "centre_eV": -2.52, "lower_mark_eV": -4.1, "upper_mark_eV": -1.4}, "Al 3p": {"electrons_per_atom": 2.1, "centre_eV": -3.0, "lower_mark_eV": -5.5, "upper_mark_eV": -0.6}}, "states_at_the_fermi_level_per_eV_per_atom": 0.36, "mean_states_per_eV_per_atom_in_ranges_from_the_fermi_level": {"−1.5 to 0 eV": 0.47, "−0.3 to 0 eV": 0.34, "0 to 0.3 eV": 0.35, "0 to 1.5 eV": 0.43}, "shares_at_the_fermi_level_percent": {"Al 3p": 40, "Rh 4d": 33, "Ca 3d": 11, "the rest": 16}, "states_at_the_fermi_level_per_eV_per_atom_of_its_element": {"Ca 3d": 0.19, "Rh 4d": 0.3, "Al 3p": 0.36}}, "structure": {"origin_choice": 2, "cell": {"a": 4.278, "c": 9.831}, "sites": [["Ca", "2c", 0.25, 0.25, 0.2367], ["Rh", "2a", 0.75, 0.25, 0], ["Rh", "2c", 0.25, 0.25, 0.6279], ["Al", "2b", 0.75, 0.25, 0.5], ["Al", "2c", 0.25, 0.25, 0.8811]], "relaxed_in": "r²SCAN", "starting_structure": "a calculated one from the Open Quantum Materials Database"}, "ground_state": {"method": "r²SCAN", "program": "our DFT code", "energy_above_hull_meV_per_atom": 89, "magnetic_order": "none"}, "notes_on_the_results": {"notes": ["Within 1.5 eV of the Fermi level the density of states, per eV and atom and averaged over about 0.1 eV, is highest (1.04) at the lower end of that range. Within 1.5 eV of the Fermi level it is lowest (0.29) at −0.65 eV."]}, "run_times": {"this_property": ["Our DFT code, r²SCAN single point with density of states, 2 runs (10 atoms, 256 k-points, 1,575-point k-mesh for the density of states): 11 to 12 s each on 16 vCPUs (AMD EPYC).", "Of these, the runs added for the analysis of the shells (methods run: r²SCAN) used 3.2 vCPU-minutes.", "Of these, the runs added for the analysis of the Fermi level (methods run: r²SCAN) used 2.9 vCPU-minutes.", "A calculation may also rest on runs that weren't added for it."]}}